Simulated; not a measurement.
{"formula": "Ag3MoI2Br6", "space_group": "C2/m", "property": "band gap", "method": {"name": "HSE06, without phonons or spin–orbit coupling", "program": "dft", "known_error": "In our tests HSE06 and r²SCAN disagreed on which magnets are half-metals, as on Co₂MnSi and Co₂FeSi, and we have no test of one spin's gap against measurement."}, "notes": ["HSE06 exaggerates a metal's splitting of the spins, and can make a half-metal of one that really has no such gap, or no moments.", "The calculation keeps the crystal's symmetry, so it could miss a gap that needs orbitals or charges to order, or atoms to pair.", "Spin–orbit coupling, which is left out, can open a gap in a partly filled 4d or 5d shell.", "An atomic sphere holds only a third to three quarters of a 4d or 5d ion's spin.", "The remaining notes are on the crystal's structure and ground state.", "r²SCAN+U+rVV10 can choose the wrong magnetic order, or give one to a crystal that really has none."], "caution": "Some of these results are doubtful; see the notes after them.", "values": {"band_gap_eV": 0.0, "gap_of_one_spin_eV": 2.68, "sizes_of_the_largest_moments_within_atomic_spheres_μB": {"Mo": 2.01, "I": 0.23, "Ag": 0.18}}, "structure": {"cell": {"a": 14.151, "b": 7.785, "c": 6.197, "beta": 91.81}, "sites": [["Ag", "2a", 0, 0, 0], ["Ag", "4f", 0.25, 0.25, 0.5], ["Mo", "2d", 0, 0.5, 0.5], ["I", "4i", 0.1775, 0, 0.2205], ["Br", "4i", 0.355, 0, 0.7458], ["Br", "8j", 0.0817, 0.2603, 0.737]], "relaxed_in": "r²SCAN+U+rVV10 (U = 2.7 eV on Mo)", "starting_structure": "a calculated one from the Alexandria database"}, "ground_state": {"method": "r²SCAN+U+rVV10", "program": "dft", "energy_above_hull_meV_per_atom": 54, "band_gap_eV": 0.0, "band_gap_with_spin_orbit_eV": 0.0, "magnetic_order": "ferromagnetic"}, "notes_on_the_results": {"notes": ["It is a half-metal in HSE06: the minority spin has a gap of 2.68 eV, with the Fermi level about 0.1 eV above the gap's lower edge.", "In r²SCAN+U+rVV10 it isn't a half-metal.", "HSE06's run for the gap ends with other moments than the ground state's: the net moment per formula unit goes from 1.50 to 1.00 μB.", "The remaining notes are on the crystal's structure and ground state.", "The crystal comes out as a metal with its U, which suits insulators: a U favours moments, and an order of charges or orbitals that would open a gap can be missed."]}, "run_times": {"this_property": ["HSE06 single point with band energies (12 atoms, 48 k-points, bands at 10 k-points, spin-polarised): 2.0 min on 16 vCPUs (Intel Xeon).", "HSE06 single point with band energies (12 atoms, 48 k-points, bands at 10 k-points, spin-polarised): 69 s on 32 vCPUs (Intel Xeon).", "PBEsol+U single point, 6 runs (12 atoms, 9 k-points, spin-polarised): 10 to 13 s each on 4 vCPUs (Intel Xeon), summing to 71 s.", "PBEsol+U search for the lowest filling of the orbitals (12 atoms, 9 k-points, spin-polarised, light settings): 11 s on 4 vCPUs (Intel Xeon).", "Together these used 74 vCPU-minutes."]}}